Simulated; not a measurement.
{"formula": "NiFe2O4", "space_group": "Imma", "property": "a magnetic insulator's quasiparticle gap, and each spin's band edges", "method": {"name": "spin-polarised G₀W₀, starting from the crystal as relaxed in r²SCAN+U (U = 2.4 eV on Ni and 2.5 eV on Fe)", "program": "VASP 6.6.1; our DFT code", "settings": {"start": "HSE06"}, "as_run": ["G₀W₀ from HSE06, by VASP, on its structure and magnetic order from r²SCAN+U, with the screening's full dependence on frequency and without spin–orbit coupling or phonons. The d orbitals of Fe and Ni are filled as in the ground state, but neither HSE06 nor G₀W₀ has a U.", "The shifts are those of like states in PBEsol+U, at the edges' k-points and others near them in energy. They are found in a fixed potential, so any reordering of the d orbitals is left out."], "by_quantity": ["band gap, least direct gap: G₀W₀ from HSE06", "band gap: G₀W₀ from HSE06 with spin–orbit coupling"], "spin_orbit_shift_from": {"band gap": "PBEsol+U"}, "in_general": "One step of many-body perturbation theory corrects each spin's band edges, in the ground state's magnetic order. Multiplets and phonons are left out, as is spin–orbit coupling unless named. Against 15 magnets' measured, mostly optical gaps, G₀W₀ from r²SCAN missed by 0.35 eV on average. From HSE06 it was near for Mn²⁺, and otherwise 0.8–1.8 eV too wide. In one more, nearly gapless in r²SCAN, both were far too narrow. VASP calculates every self-energy. Our own scripts extrapolate its results in mesh and basis, carry the basis's effect from state to state by a fit, interpolate between k-points, and add spin–orbit shifts from r²SCAN+U, or else PBEsol+U.", "caveats": ["In tests on several magnets, a second GW code with other pseudopotentials gave gaps up to 0.6 eV wider or narrower, which the stated numerical error doesn't cover.", "The real crystal is a cubic inverse spinel, with Ni and Fe mixed on the octahedral sites. This is an ordered model of it, in Imma, whose a and b axes lie at 45° to the cube's."]}, "caution": "Some of these results are doubtful; see the notes after them.", "structure": {"cell": {"a": 5.931, "b": 5.904, "c": 8.333}, "sites": [["Ni", "4a", 0, 0, 0], ["Fe", "4c", 0.25, 0.25, 0.25], ["Fe", "4e", 0, 0.25, 0.6211], ["O", "8h", 0, 0.0145, 0.2481], ["O", "8i", 0.2411, 0.25, 0.0095]], "relaxed_in": "r²SCAN+U (U = 2.4 eV on Ni and 2.5 eV on Fe)", "starting_structure": "a calculated one from the Materials Project"}, "values": {"band_gap_by_G₀W₀_from_HSE06_in_eV": 3.32, "least_direct_gap_within_one_spin_by_G₀W₀_from_HSE06_in_eV": 3.45, "splitting_of_the_conduction_edge_between_the_spins_by_G₀W₀_from_HSE06_in_eV": 0.69, "splitting_of_the_valence_edge_between_the_spins_by_G₀W₀_from_HSE06_in_eV": 0.11, "edges_in_opposite_spins_by_G₀W₀_from_HSE06": true, "band_gap_of_the_HSE06_run_from_which_G₀W₀_starts_in_eV": 2.58, "margin_from_the_conduction_edge_up_to_the_lowest_empty_d_level_by_G₀W₀_from_HSE06_in_eV": 0, "band_gap_by_G₀W₀_from_HSE06_with_spin–orbit_coupling_in_eV": 3.32, "splitting_of_the_conduction_edge_between_the_spins_by_G₀W₀_from_HSE06_with_spin–orbit_coupling_in_eV": 0.69, "margin_from_the_conduction_edge_up_to_the_lowest_empty_d_level_by_G₀W₀_from_HSE06_with_spin–orbit_coupling_in_eV": 0}, "notes_on_the_results": {"notes": ["G₀W₀ from HSE06, by VASP, on its structure and magnetic order from r²SCAN+U, with the screening's full dependence on frequency and without spin–orbit coupling or phonons. The d orbitals of Fe and Ni are filled as in the ground state, but neither HSE06 nor G₀W₀ has a U.", "Band gap by G₀W₀: 3.32 eV, from the top of the valence bands at Γ in the majority spin to the bottom of the conduction bands at Γ in the other. The least direct gap within one spin is 3.45 eV, at the zone-boundary point k = (0, 0, 1). Here k is in the reciprocal axes of the conventional cell.", "The valence top of the majority spin lies 0.11 eV above the other spin's, and the conduction bottom of the minority spin lies 0.69 eV below the other spin's. In r²SCAN+U the two bottoms lie 0.67 eV apart, and in HSE06 they lie 0.81 eV apart.", "By their charge within the atoms' spheres, at the nearest k-points that were calculated, the states at the top are 58% O p and 21% Ni d, and those at the bottom 80% Fe d. Those at the other spin's bottom are 81% Fe d. In these runs HSE06's own gap is 2.58 eV, and these two states lie 2.64 eV apart in it. The electrons' permittivity ε∞, in the RPA on HSE06's orbitals, is 4.5 on the finest mesh. The quasiparticles' weights Z are 0.76 at the top and 0.72 at the bottom.", "Convergence: meshes of 4 and 16 k-points, with the screening and the empty bands cut off at 100 eV, put the two edge states 3.52 eV apart. Extrapolating the mesh changes that by 0.00 eV, and extrapolating the basis by −0.20 eV. These steps are numerical, and only their sum is G₀W₀'s gap. The basis's effect was found by G₀W₀ from r²SCAN+U on a coarse mesh, with cutoffs of up to 370 eV, and carried to these states by a fit on their orbitals. The gap's numerical error is about ±0.12 eV, mostly from the basis. The error of the conduction bottoms' distance is about ±0.13 eV.", "With spin–orbit coupling and the spins along c, the gap is 3.32 eV and the two spins' conduction bottoms lie 0.69 eV apart. The shifts are those of like states in PBEsol+U, at the edges' k-points and others near them in energy. They are found in a fixed potential, so any reordering of the d orbitals is left out. Self-consistent r²SCAN+U was tried first, but didn't finish, or didn't reach this state or find its like levels."], "on_the_method": {"caveats": ["The gap's numerical error is about ±0.12 eV, mostly from the basis.", "The error of the conduction bottoms' distance is about ±0.13 eV."], "uncertainty_of_the_calculation": {"band gap": "0.12 eV"}}}, "run_times": {"this_calculation": ["Our DFT code, r²SCAN+U single point with band energies (14 atoms, 300 k-points, bands at 3 k-points, spin-polarised): 13 s on 16 vCPUs (AMD EPYC)."]}}